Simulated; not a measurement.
{"formula": "Ba3Au8Zn3", "space_group": "C2/m", "property": "relaxed structure and formation energy", "method": {"name": "r²SCAN", "program": "dft", "known_error": "On alloys and other crystals with few anions or none in our tests, it missed measured formation enthalpies by 0.05 eV per atom and volumes by 1.5% on average. Its competing phases and elements may have used any of our builds. Put on one zero, their energies agreed within 0.13 meV per atom in nine of ten, but about one magnetic run in fifty ended in another state."}, "notes": ["A learned potential took the relaxation's first steps, and DFT finished it. No distortion of lower symmetry was looked for, except any that an order of spins or orbitals brings, so the crystal may be unstable against one.", "The values with spin–orbit coupling rest on a further run, with no atom moved. All the others leave it out.", "The hull is built from a list of measured and predicted phases of these elements, in the same method. Most of those were relaxed by a learned potential and then loosely by DFT, which in a few left the potential's cell as it was.", "In our tests the cohesive energies of 22 transition metals missed by 0.4 eV per atom on average, and a compound carries its elements' errors in proportion.", "The states at the Fermi level are averaged over about 0.1 eV.", "A label such as Ba1 counts that element's sites, in the structure's order.", "The formation energy is relative to bcc Ba, fcc Au and hcp Zn.", "Our list of phases has no other structure of this formula, so none was compared."], "structure": {"cell": {"a": 17.271, "b": 4.603, "c": 9.506, "beta": 120.33}, "sites": [["Ba", "2a", 0, 0, 0], ["Ba", "4i", 0.2951, 0, 0.333], ["Au", "4i", 0.1065, 0, 0.3864], ["Au", "4i", 0.1383, 0, 0.8468], ["Au", "4i", 0.3602, 0, 0.7578], ["Au", "4i", 0.4819, 0, 0.3006], ["Zn", "2c", 0, 0, 0.5], ["Zn", "4i", 0.3216, 0, 0.9924]], "relaxed_in": "r²SCAN", "before_relaxation": {"source": "a calculated one from the Alexandria database", "space_group": "C2/m", "cell": {"a": 17.436, "b": 4.728, "c": 9.541, "beta": 121.17}, "sites": [["Ba", "2a", 0, 0, 0], ["Ba", "4i", 0.2932, 0, 0.3259], ["Au", "4i", 0.1109, 0, 0.3929], ["Au", "4i", 0.1392, 0, 0.8489], ["Au", "4i", 0.36, 0, 0.7505], ["Au", "4i", 0.4852, 0, 0.3147], ["Zn", "2c", 0, 0, 0.5], ["Zn", "4i", 0.328, 0, 0.9958]]}}, "values": {"formation_energy_eV_per_atom": -0.576, "energy_above_hull_meV_per_atom": 65, "cohesive_energy_eV_per_atom": 3.28, "band_gap_eV": 0.0, "states_at_fermi_level_per_eV_per_atom": 0.33, "unenhanced_sommerfeld_coefficient_mJ_per_K2_per_mol_of_atoms": 0.77, "density_g_per_cm3": 11.12, "volume_Å3_per_atom": 23.3, "magnetic_order": "none", "formation_energy_with_spin_orbit_eV_per_atom": -0.567, "band_gap_with_spin_orbit_eV": 0.0, "states_at_fermi_level_with_spin_orbit_per_eV_per_atom": 0.34, "dimensions_of_bonding": 3, "is_polar": false, "nearest_neighbours_Å": {"Au–Zn": 2.56, "Ba–Au": 3.17}, "neighbours": {"Ba1": "12 Au (8 at 3.17 to 3.37 and 4 at 3.80 Å) and 4 Zn at 3.82 Å", "Ba2": "10 Au at 3.27 to 3.66 Å and 3 Zn (1 at 3.49 and 2 at 3.55 Å)", "Au1": "1 Zn at 2.56 Å, 4 Au (2 at 2.88 and 2 at 2.97 Å) and 4 Ba (1 at 3.17, 2 at 3.27 and 1 at 3.54 Å)", "Au2": "4 Zn (2 at 2.65, 1 at 2.74 and 1 at 2.94 Å), 2 Au at 2.94 Å and 3 Ba (1 at 3.37 and 2 at 3.39 Å)", "Au3": "1 Zn at 2.63 Å, 3 Au (2 at 2.88 and 1 at 3.05 Å) and 5 Ba (2 at 3.29, 2 at 3.30 and 1 at 3.60 Å)", "Au4": "3 Zn (1 at 2.84 and 2 at 2.90 Å), 6 Au (5 at 2.94 to 3.05 and 1 at 3.52 Å) and 4 Ba (1 at 3.39, 1 at 3.66 and 2 at 3.80 Å)", "Zn1": "8 Au (2 at 2.56, 4 at 2.90 and 2 at 2.94 Å, the nearest two 180° apart)", "Zn2": "5 Au at 2.63 to 2.84 Å, 2 Zn at 3.43 Å and 3 Ba (1 at 3.49 and 2 at 3.55 Å)"}, "lowest_mixture_of_other_formulas": [{"formula": "BaAu3Zn2", "space_group": "Cmcm", "share_of_atoms": 0.536, "formation_energy_eV_per_atom": -0.575, "structure_is_from": "OQMD"}, {"formula": "BaAu2", "space_group": "P6/mmm", "share_of_atoms": 0.321, "formation_energy_eV_per_atom": -0.816, "structure_is_from": "the Materials Project"}, {"formula": "BaAu5Zn2", "space_group": "Pnma", "share_of_atoms": 0.143, "formation_energy_eV_per_atom": -0.489, "structure_is_by_analogy": true}], "energy_above_that_mixture_meV_per_atom": 65}, "notes_on_the_results": {"notes": ["No lower state came from starting with parallel spins."]}, "run_times": {"relaxation_and_ground_state": ["The learned potential PET-MAD, first guess at the structure, which DFT may not use (14 atoms): 15 s on 4 vCPUs (Intel Xeon).", "r²SCAN single point, 2 runs (14 atoms): 28 s (108 k-points, light settings) and 45 s (36 k-points, spin-polarised) on 4 vCPUs (Intel Xeon).", "r²SCAN single point, 3 runs (14 atoms): from 14 s (108 k-points, spin-polarised, light settings) to 32 s (288 k-points) on 16 vCPUs (Intel Xeon), summing to 77 s.", "r²SCAN relaxation (14 atoms, 120 k-points, 5 steps): 22 s on 16 vCPUs (Intel Xeon).", "r²SCAN single point with band energies (14 atoms, 144 k-points, bands at 218 k-points): 39 s on 16 vCPUs (Intel Xeon).", "r²SCAN single point with density of states (14 atoms, 81 k-points, 648-point k-mesh for the density of states): 44 s on 16 vCPUs (Intel Xeon).", "r²SCAN+SOC single point with density of states (14 atoms, 81 k-points, 648-point k-mesh for the density of states): 1.9 min on 16 vCPUs (Intel Xeon).", "Together these used 85 vCPU-minutes."]}}